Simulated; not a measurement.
{"formula": "Bi3ScMo2O12", "space_group": "C2/c", "property": "infrared spectrum", "method": {"name": "r²SCAN, from the harmonic vibrations at Γ and the Born charges", "program": "dft", "known_error": "In our tests of r²SCAN on 200 measured infrared and Raman lines of 41 crystals, half of the frequencies were within 1.6% and nine in ten within 7%, soft ones worst, but no intensity was compared with a measurement."}, "notes": ["By symmetry, the optical modes are 26Ag + 28Bg, seen in Raman spectra alone; and 25Au + 26Bu, seen in infrared spectra alone.", "Only a few kinds of bond are examined in naming a mode's motion, so it may also stretch others.", "The lines are at their harmonic, transverse frequencies. Stability away from Γ wasn't calculated. Intensities are areas, averaged over directions and for a mole of the formula as it's written. A relative one has the largest as 100, and is null where symmetry forbids the line. Brackets give the direction of the field that is absorbed. Only the main shares of the kinetic energy are given.", "The values leave out spin–orbit coupling.", "The remaining notes are on the crystal's structure and ground state.", "With spin–orbit coupling a gap in r²SCAN is usually too narrow, so it needn't be nearer the real one than the gap without."], "caution": "The crystal's structure or ground state is in some doubt; see the notes after the results.", "structure": {"cell": {"a": 17.03, "b": 11.61, "c": 5.316, "beta": 104.54}, "sites": [["Bi", "4e", 0, 0.1621, 0.25], ["Bi", "8f", 0.1542, 0.3823, 0.4339], ["Sc", "4e", 0, 0.5897, 0.25], ["Mo", "8f", 0.1695, 0.1271, 0.9302], ["O", "8f", 0.0487, 0.2945, 0.53], ["O", "8f", 0.0822, 0.4764, 0.0843], ["O", "8f", 0.097, 0.0422, 0.7222], ["O", "8f", 0.1174, 0.2145, 0.1233], ["O", "8f", 0.216, 0.2129, 0.7356], ["O", "8f", 0.2488, 0.0451, 0.1346]], "relaxed_in": "r²SCAN", "starting_structure": "a calculated one from the Materials Project"}, "values": {"infrared_active_lines": 51, "strongest_line_cm-1": 718, "its_intensity_km_per_mol": 3331, "total_intensity_km_per_mol": 20322, "highest_polar_longitudinal_frequency_cm-1": 919, "lines": [{"frequency_cm-1": 47, "symmetry": "Bg", "relative_intensity": null, "raman_active": true, "kinetic_energy": "Bi 92%"}, {"frequency_cm-1": 64, "symmetry": "Bu (⊥ b)", "relative_intensity": 6, "raman_active": false, "kinetic_energy": "Bi 50%, O 28%, Mo 22%"}, {"frequency_cm-1": 65, "symmetry": "Ag", "relative_intensity": null, "raman_active": true, "kinetic_energy": "Bi 95%"}, {"frequency_cm-1": 68, "symmetry": "Bg", "relative_intensity": null, "raman_active": true, "kinetic_energy": "Bi 81%"}, {"frequency_cm-1": 70, "symmetry": "Bu (⊥ b)", "relative_intensity": 3, "raman_active": false, "kinetic_energy": "Bi 60%, Mo 26%"}, {"frequency_cm-1": 72, "symmetry": "Bu (⊥ b)", "relative_intensity": 0, "raman_active": false, "kinetic_energy": "Bi 51%, Mo 29%, O 16%"}, {"frequency_cm-1": 74, "symmetry": "Ag", "relative_intensity": null, "raman_active": true, "kinetic_energy": "Bi 75%"}, {"frequency_cm-1": 75, "symmetry": "Au (∥ b)", "relative_intensity": 3, "raman_active": false, "kinetic_energy": "Bi 77%"}, {"frequency_cm-1": 77, "symmetry": "Ag", "relative_intensity": null, "raman_active": true, "kinetic_energy": "Mo 54%, O 31%, Bi 15%", "motion": "shifts MoO₄ groups"}, {"frequency_cm-1": 84, "symmetry": "Bg", "relative_intensity": null, "raman_active": true, "kinetic_energy": "Bi 72%, Mo 15%"}, {"frequency_cm-1": 86, "symmetry": "Au (∥ b)", "relative_intensity": 8, "raman_active": false, "kinetic_energy": "Bi 47%, Mo 30%, O 23%"}, {"frequency_cm-1": 88, "symmetry": "Ag", "relative_intensity": null, "raman_active": true, "kinetic_energy": "Mo 46%, O 39%", "motion": "shifts MoO₄ groups"}, {"frequency_cm-1": 89, "symmetry": "Bg", "relative_intensity": null, "raman_active": true, "kinetic_energy": "Bi 43%, Mo 36%, O 19%"}, {"frequency_cm-1": 92, "symmetry": "Bu (⊥ b)", "relative_intensity": 3, "raman_active": false, "kinetic_energy": "Bi 46%, Mo 26%, O 23%"}, {"frequency_cm-1": 93, "symmetry": "Au (∥ b)", "relative_intensity": 0, "raman_active": false, "kinetic_energy": "Mo 37%, Bi 34%, O 27%"}, {"frequency_cm-1": 97, "symmetry": "Ag", "relative_intensity": null, "raman_active": true, "kinetic_energy": "O 42%, Mo 32%, Bi 24%", "motion": "shifts MoO₄ groups"}, {"frequency_cm-1": 102, "symmetry": "Bu (⊥ b)", "relative_intensity": 8, "raman_active": false, "kinetic_energy": "O 73%"}, {"frequency_cm-1": 103, "symmetry": "Bg", "relative_intensity": null, "raman_active": true, "kinetic_energy": "Bi 71%, Mo 16%"}, {"frequency_cm-1": 105, "symmetry": "Au (∥ b)", "relative_intensity": 1, "raman_active": false, "kinetic_energy": "Bi 73%"}, {"frequency_cm-1": 111, "symmetry": "Bg", "relative_intensity": null, "raman_active": true, "kinetic_energy": "Bi 74%"}, {"frequency_cm-1": 115, "symmetry": "Ag", "relative_intensity": null, "raman_active": true, "kinetic_energy": "Bi 61%, O 20%"}, {"frequency_cm-1": 118, "symmetry": "Bu (⊥ b)", "relative_intensity": 4, "raman_active": false, "kinetic_energy": "Bi 47%, O 33%, Mo 17%"}, {"frequency_cm-1": 118, "symmetry": "Au (∥ b)", "relative_intensity": 2, "raman_active": false, "kinetic_energy": "Mo 43%, Bi 29%, O 28%", "motion": "shifts MoO₄ groups"}, {"frequency_cm-1": 120, "symmetry": "Bg", "relative_intensity": null, "raman_active": true, "kinetic_energy": "O 39%, Mo 37%, Bi 23%", "motion": "shifts MoO₄ groups"}, {"frequency_cm-1": 129, "symmetry": "Bu (⊥ b)", "relative_intensity": 5, "raman_active": false, "kinetic_energy": "O 82%", "motion": "turns MoO₄ groups"}, {"frequency_cm-1": 130, "symmetry": "Bg", "relative_intensity": null, "raman_active": true, "kinetic_energy": "O 50%, Mo 40%"}, {"frequency_cm-1": 131, "symmetry": "Au (∥ b)", "relative_intensity": 0, "raman_active": false, "kinetic_energy": "Bi 45%, Mo 32%, O 21%"}, {"frequency_cm-1": 137, "symmetry": "Ag", "relative_intensity": null, "raman_active": true, "kinetic_energy": "Bi 73%, O 22%"}, {"frequency_cm-1": 154, "symmetry": "Bu (⊥ b)", "relative_intensity": 11, "raman_active": false, "kinetic_energy": "Bi 45%, O 41%"}, {"frequency_cm-1": 155, "symmetry": "Ag", "relative_intensity": null, "raman_active": true, "kinetic_energy": "O 77%, Bi 16%", "motion": "turns MoO₄ groups"}, {"frequency_cm-1": 160, "symmetry": "Bg", "relative_intensity": null, "raman_active": true, "kinetic_energy": "O 78%"}, {"frequency_cm-1": 167, "symmetry": "Au (∥ b)", "relative_intensity": 2, "raman_active": false, "kinetic_energy": "O 84%", "motion": "turns MoO₄ groups"}, {"frequency_cm-1": 171, "symmetry": "Bu (⊥ b)", "relative_intensity": 2, "raman_active": false, "kinetic_energy": "O 84%", "motion": "turns MoO₄ groups"}, {"frequency_cm-1": 176, "symmetry": "Ag", "relative_intensity": null, "raman_active": true, "kinetic_energy": "O 90%", "motion": "turns MoO₄ groups"}, {"frequency_cm-1": 188, "symmetry": "Au (∥ b)", "relative_intensity": 0, "raman_active": false, "kinetic_energy": "O 78%", "motion": "turns MoO₄ groups"}, {"frequency_cm-1": 197, "symmetry": "Bu (⊥ b)", "relative_intensity": 5, "raman_active": false, "kinetic_energy": "O 74%, Sc 18%"}, {"frequency_cm-1": 198, "symmetry": "Bg", "relative_intensity": null, "raman_active": true, "kinetic_energy": "O 67%, Sc 27%"}, {"frequency_cm-1": 200, "symmetry": "Au (∥ b)", "relative_intensity": 0, "raman_active": false, "kinetic_energy": "O 70%, Bi 16%"}, {"frequency_cm-1": 203, "symmetry": "Ag", "relative_intensity": null, "raman_active": true, "kinetic_energy": "O 73%, Mo 26%"}, {"frequency_cm-1": 205, "symmetry": "Bg", "relative_intensity": null, "raman_active": true, "kinetic_energy": "O 84%", "motion": "turns MoO₄ groups"}, {"frequency_cm-1": 212, "symmetry": "Bg", "relative_intensity": null, "raman_active": true, "kinetic_energy": "O 88%", "motion": "turns MoO₄ groups"}, {"frequency_cm-1": 215, "symmetry": "Au (∥ b)", "relative_intensity": 0, "raman_active": false, "kinetic_energy": "O 67%, Sc 23%"}, {"frequency_cm-1": 221, "symmetry": "Bu (⊥ b)", "relative_intensity": 6, "raman_active": false, "kinetic_energy": "O 53%, Sc 27%, Bi 19%"}, {"frequency_cm-1": 240, "symmetry": "Ag", "relative_intensity": null, "raman_active": true, "kinetic_energy": "O 50%, Sc 41%"}, {"frequency_cm-1": 250, "symmetry": "Bg", "relative_intensity": null, "raman_active": true, "kinetic_energy": "Sc 57%, O 37%"}, {"frequency_cm-1": 251, "symmetry": "Ag", "relative_intensity": null, "raman_active": true, "kinetic_energy": "O 90%"}, {"frequency_cm-1": 254, "symmetry": "Au (∥ b)", "relative_intensity": 12, "raman_active": false, "kinetic_energy": "O 88%"}, {"frequency_cm-1": 255, "symmetry": "Bu (⊥ b)", "relative_intensity": 13, "raman_active": false, "kinetic_energy": "O 64%, Sc 28%", "motion": "stretches Sc–O"}, {"frequency_cm-1": 277, "symmetry": "Bu (⊥ b)", "relative_intensity": 0, "raman_active": false, "kinetic_energy": "O 48%, Sc 38%"}, {"frequency_cm-1": 285, "symmetry": "Au (∥ b)", "relative_intensity": 2, "raman_active": false, "kinetic_energy": "O 88%"}, {"frequency_cm-1": 291, "symmetry": "Ag", "relative_intensity": null, "raman_active": true, "kinetic_energy": "O 88%", "motion": "bends MoO₄ groups"}, {"frequency_cm-1": 296, "symmetry": "Au (∥ b)", "relative_intensity": 1, "raman_active": false, "kinetic_energy": "O 91%"}, {"frequency_cm-1": 299, "symmetry": "Bu (⊥ b)", "relative_intensity": 16, "raman_active": false, "kinetic_energy": "O 79%", "motion": "bends MoO₄ groups"}, {"frequency_cm-1": 300, "symmetry": "Bg", "relative_intensity": null, "raman_active": true, "kinetic_energy": "O 82%", "motion": "bends MoO₄ groups"}, {"frequency_cm-1": 301, "symmetry": "Ag", "relative_intensity": null, "raman_active": true, "kinetic_energy": "O 89%", "motion": "bends MoO₄ groups"}, {"frequency_cm-1": 305, "symmetry": "Bu (⊥ b)", "relative_intensity": 1, "raman_active": false, "kinetic_energy": "O 88%", "motion": "bends MoO₄ groups"}, {"frequency_cm-1": 308, "symmetry": "Bg", "relative_intensity": null, "raman_active": true, "kinetic_energy": "Sc 51%, O 45%", "motion": "stretches Sc–O"}, {"frequency_cm-1": 316, "symmetry": "Bu (⊥ b)", "relative_intensity": 16, "raman_active": false, "kinetic_energy": "O 84%", "motion": "bends MoO₄ groups"}, {"frequency_cm-1": 319, "symmetry": "Ag", "relative_intensity": null, "raman_active": true, "kinetic_energy": "O 77%, Sc 19%"}, {"frequency_cm-1": 328, "symmetry": "Bg", "relative_intensity": null, "raman_active": true, "kinetic_energy": "O 81%, Sc 17%", "motion": "bends MoO₄ groups"}, {"frequency_cm-1": 339, "symmetry": "Bu (⊥ b)", "relative_intensity": 0, "raman_active": false, "kinetic_energy": "O 88%", "motion": "bends MoO₄ groups"}, {"frequency_cm-1": 343, "symmetry": "Au (∥ b)", "relative_intensity": 0, "raman_active": false, "kinetic_energy": "O 97%", "motion": "bends MoO₄ groups"}, {"frequency_cm-1": 344, "symmetry": "Ag", "relative_intensity": null, "raman_active": true, "kinetic_energy": "O 89%", "motion": "bends MoO₄ groups"}, {"frequency_cm-1": 350, "symmetry": "Bg", "relative_intensity": null, "raman_active": true, "kinetic_energy": "O 86%", "motion": "stretches Bi–O"}, {"frequency_cm-1": 351, "symmetry": "Bu (⊥ b)", "relative_intensity": 3, "raman_active": false, "kinetic_energy": "O 93%", "motion": "bends MoO₄ groups"}, {"frequency_cm-1": 358, "symmetry": "Ag", "relative_intensity": null, "raman_active": true, "kinetic_energy": "O 99%", "motion": "stretches Bi–O"}, {"frequency_cm-1": 362, "symmetry": "Bg", "relative_intensity": null, "raman_active": true, "kinetic_energy": "O 94%", "motion": "bends MoO₄ groups"}, {"frequency_cm-1": 363, "symmetry": "Au (∥ b)", "relative_intensity": 0, "raman_active": false, "kinetic_energy": "O 97%", "motion": "bends MoO₄ groups"}, {"frequency_cm-1": 367, "symmetry": "Bg", "relative_intensity": null, "raman_active": true, "kinetic_energy": "O 93%", "motion": "bends MoO₄ groups"}, {"frequency_cm-1": 370, "symmetry": "Ag", "relative_intensity": null, "raman_active": true, "kinetic_energy": "O 92%", "motion": "stretches Bi–O"}, {"frequency_cm-1": 377, "symmetry": "Bu (⊥ b)", "relative_intensity": 15, "raman_active": false, "kinetic_energy": "O 97%", "motion": "stretches Bi–O"}, {"frequency_cm-1": 381, "symmetry": "Bg", "relative_intensity": null, "raman_active": true, "kinetic_energy": "O 93%", "motion": "bends MoO₄ groups"}, {"frequency_cm-1": 382, "symmetry": "Au (∥ b)", "relative_intensity": 2, "raman_active": false, "kinetic_energy": "O 90%", "motion": "bends MoO₄ groups"}, {"frequency_cm-1": 392, "symmetry": "Au (∥ b)", "relative_intensity": 6, "raman_active": false, "kinetic_energy": "O 95%", "motion": "bends MoO₄ groups"}, {"frequency_cm-1": 393, "symmetry": "Ag", "relative_intensity": null, "raman_active": true, "kinetic_energy": "O 95%", "motion": "bends MoO₄ groups"}, {"frequency_cm-1": 394, "symmetry": "Bg", "relative_intensity": null, "raman_active": true, "kinetic_energy": "O 94%", "motion": "stretches Bi–O"}, {"frequency_cm-1": 398, "symmetry": "Bu (⊥ b)", "relative_intensity": 46, "raman_active": false, "kinetic_energy": "O 92%", "motion": "stretches Bi–O"}, {"frequency_cm-1": 429, "symmetry": "Ag", "relative_intensity": null, "raman_active": true, "kinetic_energy": "O 99%", "motion": "stretches Bi–O"}, {"frequency_cm-1": 432, "symmetry": "Bg", "relative_intensity": null, "raman_active": true, "kinetic_energy": "O 91%", "motion": "stretches Sc–O and Bi–O"}, {"frequency_cm-1": 446, "symmetry": "Au (∥ b)", "relative_intensity": 0, "raman_active": false, "kinetic_energy": "O 98%", "motion": "stretches Bi–O"}, {"frequency_cm-1": 453, "symmetry": "Au (∥ b)", "relative_intensity": 58, "raman_active": false, "kinetic_energy": "O 83%", "motion": "stretches Bi–O"}, {"frequency_cm-1": 456, "symmetry": "Bu (⊥ b)", "relative_intensity": 52, "raman_active": false, "kinetic_energy": "O 81%, Sc 16%", "motion": "stretches Sc–O and Bi–O"}, {"frequency_cm-1": 489, "symmetry": "Bg", "relative_intensity": null, "raman_active": true, "kinetic_energy": "O 98%", "motion": "stretches Bi–O and Sc–O"}, {"frequency_cm-1": 498, "symmetry": "Bu (⊥ b)", "relative_intensity": 32, "raman_active": false, "kinetic_energy": "O 94%", "motion": "stretches Bi–O"}, {"frequency_cm-1": 503, "symmetry": "Ag", "relative_intensity": null, "raman_active": true, "kinetic_energy": "O 95%", "motion": "stretches Bi–O"}, {"frequency_cm-1": 556, "symmetry": "Bg", "relative_intensity": null, "raman_active": true, "kinetic_energy": "O 98%", "motion": "stretches Bi–O"}, {"frequency_cm-1": 562, "symmetry": "Au (∥ b)", "relative_intensity": 2, "raman_active": false, "kinetic_energy": "O 98%", "motion": "stretches Bi–O"}, {"frequency_cm-1": 592, "symmetry": "Au (∥ b)", "relative_intensity": 11, "raman_active": false, "kinetic_energy": "O 99%", "motion": "stretches Sc–O and Bi–O"}, {"frequency_cm-1": 616, "symmetry": "Ag", "relative_intensity": null, "raman_active": true, "kinetic_energy": "O 95%", "motion": "stretches Bi–O and Sc–O"}, {"frequency_cm-1": 692, "symmetry": "Bg", "relative_intensity": null, "raman_active": true, "kinetic_energy": "O 79%, Mo 21%", "motion": "stretches Mo–O antisymmetrically"}, {"frequency_cm-1": 718, "symmetry": "Bu (⊥ b)", "relative_intensity": 100, "raman_active": false, "kinetic_energy": "O 80%, Mo 20%", "motion": "stretches Mo–O antisymmetrically"}, {"frequency_cm-1": 731, "symmetry": "Ag", "relative_intensity": null, "raman_active": true, "kinetic_energy": "O 79%, Mo 20%", "motion": "stretches Mo–O antisymmetrically"}, {"frequency_cm-1": 747, "symmetry": "Au (∥ b)", "relative_intensity": 13, "raman_active": false, "kinetic_energy": "O 81%, Mo 18%", "motion": "stretches Mo–O antisymmetrically"}, {"frequency_cm-1": 773, "symmetry": "Au (∥ b)", "relative_intensity": 24, "raman_active": false, "kinetic_energy": "O 78%, Mo 22%", "motion": "stretches Mo–O antisymmetrically"}, {"frequency_cm-1": 779, "symmetry": "Ag", "relative_intensity": null, "raman_active": true, "kinetic_energy": "O 79%, Mo 21%", "motion": "stretches Mo–O antisymmetrically"}, {"frequency_cm-1": 780, "symmetry": "Bg", "relative_intensity": null, "raman_active": true, "kinetic_energy": "O 79%, Mo 21%", "motion": "stretches Mo–O antisymmetrically"}, {"frequency_cm-1": 809, "symmetry": "Au (∥ b)", "relative_intensity": 29, "raman_active": false, "kinetic_energy": "O 82%, Mo 18%", "motion": "stretches Mo–O antisymmetrically"}, {"frequency_cm-1": 819, "symmetry": "Bu (⊥ b)", "relative_intensity": 44, "raman_active": false, "kinetic_energy": "O 79%, Mo 20%", "motion": "stretches Mo–O antisymmetrically"}, {"frequency_cm-1": 836, "symmetry": "Bg", "relative_intensity": null, "raman_active": true, "kinetic_energy": "O 81%, Mo 19%", "motion": "stretches Mo–O antisymmetrically"}, {"frequency_cm-1": 843, "symmetry": "Bu (⊥ b)", "relative_intensity": 29, "raman_active": false, "kinetic_energy": "O 79%, Mo 21%", "motion": "stretches Mo–O antisymmetrically"}, {"frequency_cm-1": 879, "symmetry": "Ag", "relative_intensity": null, "raman_active": true, "kinetic_energy": "O 88%", "motion": "stretches Mo–O"}, {"frequency_cm-1": 900, "symmetry": "Bu (⊥ b)", "relative_intensity": 8, "raman_active": false, "kinetic_energy": "O 97%", "motion": "stretches Mo–O"}, {"frequency_cm-1": 907, "symmetry": "Bg", "relative_intensity": null, "raman_active": true, "kinetic_energy": "O 96%", "motion": "stretches Mo–O"}, {"frequency_cm-1": 907, "symmetry": "Ag", "relative_intensity": null, "raman_active": true, "kinetic_energy": "O 88%", "motion": "stretches Mo–O"}, {"frequency_cm-1": 910, "symmetry": "Au (∥ b)", "relative_intensity": 2, "raman_active": false, "kinetic_energy": "O 96%", "motion": "stretches Mo–O"}]}, "ground_state": {"method": "r²SCAN", "program": "dft", "energy_above_hull_meV_per_atom": 0, "magnetic_order": "none"}, "notes_on_the_results": {"notes": ["The Born charges, as means over directions and each element's atoms, are 4.84 for Bi, 3.95 for Sc, 5.12 for Mo and −2.39 for O. A line's dipole needn't follow from the mean Born charges, since their principal values run from 3.19 to 4.85 for Sc and from −5.28 to −0.86 for O.", "The remaining notes are on the crystal's structure and ground state.", "The ground state's band edges weren't searched for again with spin–orbit coupling, so its gap with that may be too wide.", "Without spin–orbit coupling, a wide gap in r²SCAN of an oxide of Bi is typically within about 10% of the measured edge of absorption."]}, "run_times": {"this_property": ["r²SCAN DFPT Γ-point phonons, permittivity and Born charges with their ground state (36 atoms, 24 k-points, further k-points of its own for the field's response): 4.6 min on 16 vCPUs (Intel Xeon)."]}}